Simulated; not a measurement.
{"property": "capture of carriers at a defect's level", "host": "litharge-type SnO", "formula": "SnO", "space_group": "P4/nmm", "defect": "a vacancy of O", "symbol": "v_O", "level": "(+2/+1)", "series": ["Capture at the levels of v_O in litharge-type SnO", "Capture at the (+2/+1) level of v_O in litharge-type SnO, alone and with a neighbouring defect", "Capture at the (+2/+1) level of defects on a site of O in litharge-type SnO", "Capture at the (+2/+1) level of a vacancy on an anion's site, in several hosts"], "method": "Every value is calculated by DFT, and not measured, in our plane-wave PAW DFT code. Each is under its method's name: the screened hybrid HSE06; DD-r²SCAN, which is r²SCAN with a share of 1/ε∞ = 0.149 of unscreened exact exchange; the middle-range hybrid HISS; or plain r²SCAN, whose gap is too narrow. The cell has 120 sites, on r²SCAN's lattice, with one mean-value k-point and smooth cutoffs centred on 510 eV (HSE06 and HISS) and 540 eV (DD-r²SCAN and r²SCAN). Each charge's start came from a search of many sites, shapes and spins in r²SCAN and HSE06, on an earlier build. HSE06 relaxed those starts. To find two states that a downhill path joins, one charge's structure is then given the other charge and relaxed. Each method relaxed both states at those spins, and followed each along the line through the minima, with closed shells kept unpolarised. Lower electronic states were searched for at both minima's structures, and not at the other points. The points take a looser SCF tolerance than the default, which moved a test's energy by under 0.2 meV. Where the carrier leaves its orbital on the defect, the difference of the two curves is extended as a straight line. Levels have Kumagai and Oba's correction (Phys. Rev. B 89, 195205), and count from that method's own band edges. The ions beyond the cell are added, as a second vibration that a point charge displaces, to the relaxation energies, Huang–Rhys factors, light, barriers and cross-sections. Cross-sections follow Alkauskas, Yan and Van de Walle (Phys. Rev. B 90, 075202), on each method's anharmonic curves. All take HSE06's electron–phonon coupling with the bands within 26 meV of the edge, uncorrected for the cell's charge, and a point charge's Sommerfeld factor at HSE06's harmonic mean mass. That analysis is by our own code. There is no spin–orbit coupling, dispersion term, vibrational entropy or narrowing of the gap by vibrations.", "lab_check": {"result": "This kind missed most of the marks that were set before it was compared with measurements. Only its levels passed. The figures are HSE06's, mostly for Si, Ge and GaN, and no gate oxide or silicon nitride was checked.", "levels": "Passed in HSE06 and DD-r²SCAN, and missed in the other two. 55 of 57 were found, and missed by 0.13 eV on average (10% of the gap), and by up to 0.67. DD-r²SCAN's missed by 0.13, HISS's by 0.18 and r²SCAN's by 0.28. Differences within a host missed by 0.14 eV, which is 90% of their mean size, though those over 0.2 eV had the right sign in 93% of pairs. The only three in oxides (Ga₂O₃ and ZnO) were all about 0.4 eV too shallow (34 to 71% of their depth). HSE06's gaps of GaN and AlN are 8% too narrow, and the other hybrids' 5 to 16% too wide. Oxides' gaps may be further off.", "relaxation_energies": "Missed. 20 were too large by 0.17 eV on average (53% of the measured mean), as an offset and not a factor, and the other hybrids' were larger still. In GaN about 0.07 eV of that comes from how the measured ones are defined. Changes within a host were good to 28%, and those over 0.1 eV had the right sign in 96% of pairs. Ten phonon energies were 37% too low, largely as they leave out the ions beyond the cell.", "light": "Missed. All 16 energies were too low, by 0.45 eV on average (17%; DD-r²SCAN's missed by 12% and HISS's by 11%) and by up to 1.3 in ZnO, though changes over 0.2 eV within a host all had the right sign. Ten widths in GaN were within 11% on average, but their order was unreliable.", "cross_sections": "Missed badly. 30 of 44 got a value. The 16 that release under three times their relaxation energy were off by a median factor of 10, and by up to 10⁵. The other 14 were off by a median factor of about 6,000, and by up to 10¹⁰ or more, nearly all too low, as were all 7 at attractive centres.", "barriers": "Missed. The cross-sections' own had a value for only 11, which missed by 0.02 eV on average, or as much as their size. Of the 16 classical barriers on the curves, 8 were under 0.1 eV, and the rest were 0.12 to 2.3 eV. So a high barrier or a small cross-section here doesn't show that the real capture is slow."}, "known_error": "A random sample, of 69 levels of 25 defects, was repeated in HSE06 in a cell about twice as large, at one k-point. In gaps over 2 eV the levels moved by 0.3% of the gap on average, the relaxation energies by 1.5% of their mean and the barriers by 5% of theirs. In narrower gaps those were 1.3%, 7% and 27%, the last mostly in a few cases. Cross-sections typically moved under twofold, but at worst by over 10⁵ (in Ge). By the later, fuller set of those repeats, about one in nine distances between the minima, and one in seven Huang–Rhys factors, moved by 10% or more. Searching 26 crossings in all coordinates changed their barriers by about 20% of their mean, and lowered 5 by over 0.1 eV. In a small cell, VASP's HSE06 repeated 172 sums of the two relaxation energies to 0.3% of their mean in the wider gaps, and to 0.5% in the narrower. In one more it ended in another electronic state, and was 55% higher. A barrier that rests on an extended curve is rough. Searching 61 defects again, with three times the random moves, found a lower state at 7 of their 183 stable charges (4%).", "definitions": "Q is the mass-weighted distance along the straight line from the higher charge's minimum (x = 0) to the lower's (x = 1). A charge's relaxation energy is its energy at the other's structure above its own minimum. Its phonon energy is from the cell's curvature along Q about that minimum, and its Huang–Rhys factor counts the phonons in its relaxation. A barrier on the curves is the least classical energy at which the two states meet, with the carrier at its band's edge. Tunnelling or a crossing off the line can make a real activation energy far lower, and a repulsive centre's field adds to it. Marcus's is (released − λ)²/4λ, for the mean relaxation energy λ, where the two are within twofold. A capture is inverted if it releases more than the final charge's relaxation energy. Light's energies are vertical ones, between the level and that band's edge. They're given where they lie in the gap and both charges keep the carrier on the defect, and don't show that it glows. A width is at half height, for a Gaussian. It takes one vibration along the line for all those in the cell, and so is narrower than they would give wherever soft and stiff ones both take part. A cross-section is for direct capture by many phonons alone, into one final structure, and is the coefficient over √(3kT/m), with the density-of-states mass. It leaves out capture through excited or hydrogen-like states, other vibrations, Auger capture and light, so a real one can be far larger. The carrier is taken to be in its band, though many oxides trap holes by themselves. A host's atom between the sites, with an empty site beside it, has sometimes just swung aside by about 1 Å, with its bonds whole. A small v is a vacancy.", "notes_with_values_in_HSE06_unless_they_name_another_method": ["Some of these results are doubtful; see the notes after them."], "band_gap_eV": {"HSE06": 0.66, "DD-r²SCAN": 1.06, "HISS": 0.95, "r²SCAN": 0.37}, "level_above_valence_band_eV": {"HSE06": 0.36, "DD-r²SCAN": 0.44, "HISS": 0.47, "r²SCAN": 0.1}, "distance_between_the_minima_u½Å": {"HSE06": 4.39, "DD-r²SCAN": 4.44, "HISS": 4.93, "r²SCAN": 4.24}, "longest_move_of_an_atom_Å": {"HSE06": 0.23, "DD-r²SCAN": 0.24, "HISS": 0.28, "r²SCAN": 0.22}, "part_of_each_relaxation_energy_from_ions_beyond_the_cell_eV": 0.15, "states": [{"charge": 2, "net_spin_μB": 0, "structure_in_HSE06": "A 4-fold site of O is empty.", "relaxation_energy_eV": {"HSE06": 0.63, "DD-r²SCAN": 0.65, "HISS": 0.71, "r²SCAN": 0.55}, "phonon_energy_meV": {"HSE06": 16, "DD-r²SCAN": 16, "HISS": 16, "r²SCAN": 16}, "Huang_Rhys_factor": {"HSE06": 32.0, "DD-r²SCAN": 33.0, "HISS": 38.0, "r²SCAN": 27.0}}, {"charge": 1, "net_spin_μB": 1, "structure_in_HSE06": "A 4-fold site of O is empty.", "relaxation_is_a_rough_one_from_an_extended_curve_in": "HSE06, DD-r²SCAN, HISS and r²SCAN", "relaxation_energy_eV": {"HSE06": 0.64, "DD-r²SCAN": 0.69, "HISS": 0.73, "r²SCAN": 0.54}, "phonon_energy_meV": {"HSE06": 16, "DD-r²SCAN": 17, "HISS": 16, "r²SCAN": 16}, "Huang_Rhys_factor": {"HSE06": 34.0, "DD-r²SCAN": 35.0, "HISS": 38.0, "r²SCAN": 28.0}}], "electron_capture": {"reaction": "v_O(+2) + e⁻ → v_O(+1)", "centre": "attractive", "energy_released_eV": {"HSE06": 0.3, "DD-r²SCAN": 0.62, "HISS": 0.48, "r²SCAN": 0.26}, "barrier_rests_on_an_extended_curve_in": "HSE06, DD-r²SCAN and HISS", "barrier_on_the_curves_eV": {"HSE06": 0.05, "DD-r²SCAN": 0.0, "HISS": 0.03, "r²SCAN": 0.05}, "Marcus's_barrier_eV": {"HSE06": 0.04, "DD-r²SCAN": 0.0, "HISS": 0.02, "r²SCAN": 0.04}, "doubts_on_the_cross_section": "A value over 1.4e-13 cm² passes what s-wave scattering allows at 300 K, so it only shows that the capture is very fast.", "direct_multiphonon_cross_section_at_300_K_cm²": {"HSE06": 1.5e-13, "DD-r²SCAN": 1.3e-12, "HISS": 5.1e-13, "r²SCAN": 1.9e-13}, "its_range_among_the_hybrids_in_decades": 0.9, "in_HSE06": {"coupling_eV_per_u½Å": 0.061, "coupling_taken_at": "v_O(+1)", "Sommerfeld_factor_at_300_K": 9.0, "coefficient_at_300_K_cm³_per_s": 3.1e-06, "cross_section_cm²": {"150 K": 1.2e-13, "450 K": 1.4e-13}, "its_activation_energy_near_300_K_eV": 0.0}}, "hole_capture": {"reaction": "v_O(+1) + h⁺ → v_O(+2)", "centre": "repulsive", "energy_released_eV": {"HSE06": 0.36, "DD-r²SCAN": 0.44, "HISS": 0.47, "r²SCAN": 0.1}, "barrier_on_the_curves_eV": {"HSE06": 0.04, "DD-r²SCAN": 0.02, "HISS": 0.03, "r²SCAN": 0.11}, "Marcus's_barrier_eV": {"HSE06": 0.03, "DD-r²SCAN": 0.02, "HISS": 0.02, "r²SCAN": 0.09}, "doubts_on_the_cross_section": "In DD-r²SCAN and HISS the curves cross close to the minimum at which the coupling was taken, where a coupling that is linear in the move vanishes, so the cross-section may be off tenfold or more, mostly by being too small.", "direct_multiphonon_cross_section_at_300_K_cm²": {"HSE06": 2.5e-16, "DD-r²SCAN": 2.3e-16, "HISS": 2.5e-16, "r²SCAN": 5.1e-17}, "its_range_among_the_hybrids_in_decades": 0.0, "in_HSE06": {"coupling_eV_per_u½Å": 0.11, "coupling_taken_at": "v_O(+1)", "Sommerfeld_factor_at_300_K": 0.011, "coefficient_at_300_K_cm³_per_s": 1.7e-09, "cross_section_cm²": {"150 K": 3.1e-17, "450 K": 6e-16}, "its_activation_energy_near_300_K_eV": 0.06}}, "agreement_between_methods": {"the_level_lies": {"in the gap's upper half": "HSE06", "in the gap's lower half": "DD-r²SCAN, HISS and r²SCAN"}, "the_lower_barrier_on_the_curves_is": {"neither, within 0.05 eV or both too high": "HSE06, DD-r²SCAN and HISS", "the electron's": "r²SCAN"}, "the_electron's_capture_is": {"not inverted": "HSE06, DD-r²SCAN, HISS and r²SCAN"}, "the_hole's_capture_is": {"not inverted": "HSE06, DD-r²SCAN, HISS and r²SCAN"}, "range_of_λ_among_the_hybrids_as_percent_of_its_mean": 13}, "atoms_in_HSE06": {"orbital_that_takes_the_carrier": "By Löwdin's projections at x = 0.5 and one k-point, which can make like atoms differ, it has 15% on Sn2 (mostly p), 14% on Sn1 (mostly p), 13% on Sn4 (mostly p) and 12% on Sn3 (mostly p), and 12% on the half of the atoms that is furthest from the defect.", "bonds_and_near_distances_that_change_most_Å_from_+2_to_+1": ["Sn1–Sn2 4.058 → 3.831", "Sn2–Sn3 3.858 → 3.636", "Sn1–Sn4 3.856 → 3.639", "Sn9–O1 2.463 → 2.274", "Sn10–O2 2.462 → 2.278", "O3–Sn7 2.417 → 2.264", "Sn8–O4 2.409 → 2.285", "O1–Sn5 2.389 → 2.272", "Sn6–O2 2.383 → 2.274"], "shortest_distances_between_a_vacancy's_neighbours_Å": ["Sn–Sn 3.84 → 3.62 (3.54 in the perfect crystal)", "Sn–Sn 3.84 → 3.65 (3.54 in the perfect crystal)", "Sn–Sn 3.86 → 3.64 (3.54 in the perfect crystal)", "Sn–Sn 3.86 → 3.64 (3.54 in the perfect crystal)", "Sn–Sn 4.06 → 3.83 (3.81 in the perfect crystal)", "Sn–Sn 4.18 → 3.97 (3.81 in the perfect crystal)"], "columns": "atom | place at x = 0, in Å from the defect's middle | move to x = 1, in Å | moments at x = 0 and 1, in μB | Bader charges likewise", "nearest_atoms": ["O1 | 1.69 -1.66 -0.01 | 0.14 -0.19 0.00 | 0.00 0.03 | -1.35 -1.36", "O2 | -1.70 1.66 -0.01 | -0.14 0.18 0.00 | 0.00 0.03 | -1.35 -1.36", "Sn1 | -2.03 -0.04 -1.26 | 0.11 0.04 0.07 | 0.00 0.15 | 1.30 1.16", "Sn2 | 2.03 0.04 -1.26 | -0.11 -0.03 0.09 | 0.00 0.17 | 1.30 1.14", "Sn3 | 0.02 -2.09 1.26 | -0.01 0.11 -0.06 | 0.00 0.13 | 1.30 1.18", "Sn4 | -0.03 2.09 1.26 | 0.03 -0.10 -0.07 | 0.00 0.15 | 1.30 1.17", "O3 | 1.69 1.77 0.00 | 0.16 0.13 0.00 | 0.00 0.03 | -1.35 -1.36", "O4 | -1.69 -1.77 0.00 | -0.12 -0.08 0.00 | 0.00 0.03 | -1.35 -1.36", "Sn5 | 3.78 -1.82 1.14 | 0.01 -0.05 0.00 | 0.00 0.01 | 1.35 1.35", "Sn6 | -3.78 1.82 1.14 | -0.02 0.04 -0.01 | 0.00 0.01 | 1.35 1.35", "Sn7 | 3.82 1.89 1.13 | -0.01 0.01 0.00 | 0.00 0.01 | 1.35 1.35", "Sn8 | -3.82 -1.89 1.12 | 0.02 0.01 0.00 | 0.00 0.01 | 1.35 1.35", "Sn9 | 1.89 -3.84 -1.14 | -0.01 0.01 0.02 | 0.00 0.01 | 1.35 1.35", "Sn10 | -1.90 3.84 -1.14 | 0.00 -0.02 0.01 | 0.00 0.01 | 1.35 1.35"]}, "curves_in_HSE06": {"columns": "x | Q in u½Å | the cell's energy in eV above its own minimum, of v_O(+2) | of v_O(+1). Brackets mark a point that the curve leaves out, as one charge's electrons are changing their state there or before it, and a dash one that wasn't obtained.", "points": ["-1.82 | -8.00 | 2.611 | (2.982)", "-1.38 | -6.04 | 1.418 | (1.807)", "-0.94 | -4.12 | 0.622 | (1.027)", "-0.50 | -2.18 | 0.163 | (0.573)", "0.00 | 0.00 | 0.000 | (0.356)", "0.25 | 1.10 | 0.036 | (0.254)", "0.50 | 2.20 | 0.137 | 0.129", "0.75 | 3.29 | 0.291 | 0.034", "1.00 | 4.39 | 0.479 | 0.000", "1.51 | 6.63 | (0.846) | 0.155", "2.00 | 8.79 | (1.162) | 0.528", "2.85 | 12.52 | – | 2.033", "3.04 | 13.34 | – | 2.604"]}, "host_crystal": {"primitive_cell_Å": ["3.8079 0.0000 0.0000", "0.0000 3.8079 0.0000", "0.0000 0.0000 4.9387"], "supercell_matrix": [[-1, -2, 2], [2, 1, 2], [-2, 3, 0]], "nearest_image_Å": 13, "means_over_directions_in_HSE06": {"optical_permittivity": 6.71, "static_permittivity": 18.8, "mean_longitudinal_optical_phonon_meV": 57}, "masses_of_one_band_and_valley_in_HSE06": {"electron": {"density_of_states": 0.31, "harmonic_mean": 0.27}, "hole": {"density_of_states": 3.0, "harmonic_mean": 1.3}}}, "notes_on_the_results": {"notes_with_values_in_HSE06_unless_they_name_another_method": ["v_O(+1) is never the lowest charge (a negative U), by at least 0.08 eV: +2 and 0 are equal at 0.28 eV from the valence band's edge.", "In HSE06 and r²SCAN the curves leave out one or more points at or between the minima, from where the energy or slope breaks from their trend, so barriers beyond that are less sure."]}, "run_times": ["HSE06 relaxation and search for lower electronic states in our DFT code, 3 runs (119 atoms): 19 to 32 s each on one H100.", "HSE06 in our DFT code: both charges' relaxations, the points of both curves, and the searches for lower electronic states (119 atoms): 157 s on one H100.", "HSE06 relaxation of the perfect supercell, and band edges in the primitive cell, in our DFT code (120 atoms): 12 s on one H100.", "HSE06 electron–phonon couplings with the band edges in our DFT code (119 atoms): 89 s on one H100.", "DD-r²SCAN in our DFT code: both charges' relaxations, the points of both curves, and the searches for lower electronic states (119 atoms): 214 s on one H100.", "DD-r²SCAN relaxation of the perfect supercell, and band edges in the primitive cell, in our DFT code (120 atoms): 20 s on one H100.", "HISS in our DFT code: both charges' relaxations, the points of both curves, and the searches for lower electronic states (119 atoms): 198 s on one H100.", "HISS relaxation of the perfect supercell, and band edges in the primitive cell, in our DFT code (120 atoms): 50 s on one H100.", "r²SCAN in our DFT code: both charges' relaxations, the points of both curves, and the searches for lower electronic states (119 atoms): 844 s on 32 vCPUs (AMD EPYC 9755).", "r²SCAN relaxation of the perfect supercell, and band edges in the primitive cell, in our DFT code (120 atoms): 33 s on 32 vCPUs (Intel Xeon)."]}